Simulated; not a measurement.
{"material": "amorphous Si₂₃Te₅₁Se₂₆", "nominal_atomic_percent": {"Se": 26.0, "Si": 23.0, "Te": 51.0}, "how_its_cells_were_made": "A learned potential (a NEP) cooled 6 melts of about 100 atoms (starting temperature 1200 K) at 0.7 K/ps, under 0.3 GPa, and another, PET-MAD, annealed them. VASP, in r²SCAN+rVV10 without spin, then relaxed each glass's atoms and volume at 0 K. The melts were cooled under a load, which was chosen to bring six trial glasses near their measured densities. So fast a quench leaves more disorder than a real glass has, and the composition may really crystallise or unmix.", "cell": "Number 6 of 6. One cell's values scatter about the glass's.", "atoms_in_the_cell": {"Se": 26, "Si": 23, "Te": 51}, "structure": {"method": "A learned potential's quench, last relaxed in r²SCAN+rVV10 by our DFT code.", "cubic_cell_side_angstrom": 15.049, "positions_angstrom": {"Se": [[13.2, 12.31, 1.97], [9.25, 12.22, 6.59], [9.9, 6.33, 14.49], [10.25, 13.65, 3.51], [7.09, 15.03, 5.44], [14.51, 6.96, 9.72], [11.67, 14.84, 6.71], [14.12, 1.78, 4.4], [6.64, 3.6, 4.22], [7.16, 12.17, 2.82], [9.45, 13.41, 11.78], [6.69, 0.85, 12.04], [10.94, 6.92, 10.75], [11.26, 7.91, 7.28], [3.61, 5.7, 14.95], [1.91, 4.91, 7.9], [12.51, 0.9, 1.03], [9.85, 9.93, 1.83], [7.38, 0.68, 2.03], [12.4, 8.24, 3.59], [5.23, 2.39, 14.88], [9.82, 12.92, 15.04], [7.26, 5.43, 1.08], [0.74, 14.96, 1.8], [3.99, 0.87, 3.53], [12.39, 14.95, 10.45]], "Si": [[3.07, 2.99, 8.42], [10.65, 10.81, 14.93], [11.01, 13.16, 10.12], [8.84, 0.53, 11.24], [8.02, 14.16, 3.55], [7.63, 6.23, 14.03], [13.25, 0.1, 8.37], [8.95, 7.81, 7.23], [12.78, 3.64, 4.36], [7.08, 2.61, 13.5], [12.82, 5.59, 10.56], [10.1, 13.8, 8.04], [4.74, 4.34, 3.17], [3.71, 7.41, 1.43], [9.3, 12.12, 2.07], [13.89, 14.14, 0.76], [6.2, 1.39, 3.85], [11.0, 7.59, 12.94], [1.41, 5.74, 10.01], [5.23, 4.42, 0.88], [7.51, 11.22, 7.69], [14.37, 1.69, 2.11], [11.86, 6.86, 5.31]], "Te": [[1.56, 12.48, 5.04], [4.77, 10.59, 9.96], [13.38, 4.86, 12.92], [8.44, 0.58, 8.73], [13.33, 7.48, 13.9], [1.94, 8.85, 7.41], [13.2, 10.71, 15.04], [4.66, 12.07, 13.06], [1.35, 8.36, 4.82], [8.36, 5.45, 7.94], [5.6, 9.07, 0.96], [6.28, 8.33, 13.49], [5.6, 5.65, 7.61], [0.9, 10.51, 11.36], [1.31, 8.2, 1.35], [5.46, 2.81, 7.67], [10.49, 3.07, 5.23], [15.04, 3.96, 1.3], [3.01, 11.48, 7.2], [3.46, 7.14, 10.53], [6.47, 12.81, 9.38], [9.93, 5.56, 4.2], [14.12, 9.92, 4.52], [12.42, 4.58, 2.03], [2.78, 3.08, 4.03], [1.22, 4.06, 11.89], [4.18, 14.62, 8.2], [14.15, 13.42, 13.42], [2.75, 0.36, 12.82], [3.37, 11.6, 3.08], [9.93, 9.87, 12.74], [10.36, 2.38, 12.11], [8.11, 8.74, 5.05], [5.89, 10.21, 6.01], [12.13, 10.93, 10.3], [3.59, 2.96, 10.85], [9.27, 2.18, 14.63], [8.19, 9.27, 9.15], [1.96, 1.09, 7.23], [13.33, 11.3, 7.83], [2.25, 8.54, 12.6], [0.05, 0.92, 12.89], [13.81, 5.37, 5.86], [0.05, 13.41, 8.17], [11.87, 3.77, 9.11], [2.94, 12.63, 10.98], [6.95, 4.74, 12.14], [1.88, 10.94, 0.9], [14.29, 2.4, 8.36], [4.31, 6.72, 3.84], [3.41, 13.69, 14.97]]}}, "density": {"method": "The volume that VASP's r²SCAN+rVV10 gave after the learned potential's quench.", "known_error": "It was about 4% under the measured density in 32 chalcogenide glasses and films.", "g_per_cm3": 4.49}, "thermal_conductivity": {"method": "Calculated by the harmonic theory of Allen and Feldman, in r²SCAN+rVV10 without spin, by our plane-wave PAW DFT code. That relaxed the cell's atoms again at its volume, to 0.003 eV/Å, and found its force constants by perturbation theory, at 300 eV and Γ. They were interpolated to 4×4×4 wavevectors, with the long-ranged forces of the Born charges. A mode's diffusivity sums its couplings to the others by the heat flux, and we gave that sum's delta function a Gaussian's standard deviation of 0.35 meV, which is four spacings of the lower half of the modes. The modes have Bose–Einstein statistics, and the structure is frozen at every temperature. Anharmonicity, the long free paths of sound waves, any electrons' heat and a film's interfaces are left out.", "known_error": "It usually reads low, and it failed its check on changes. For about 35 chalcogenide glasses and films at room temperature, it gave a median of about 0.75 of the measured value, and 0.6 to 1.15 for eight in ten. Most bulk selenides read about 0.7, as did Ge₂Sb₂Te₅, the best-measured film, while one laboratory's films and two Te-rich glasses mostly read high. It followed the changes among bulk Ge–Ga–Se glasses, but among like tellurides it did worse than assuming none. Other temperatures are unchecked, and many such glasses soften or crystallise below 600 K.", "at_300_k_w_per_m_k": 0.114, "along_x_y_and_z_at_300_k_w_per_m_k": [0.109, 0.134, 0.0998], "by_temperature_w_per_m_k": {"100 K": 0.104, "150 K": 0.109, "200 K": 0.112, "250 K": 0.113, "300 K": 0.114, "400 K": 0.115, "500 K": 0.116, "600 K": 0.116}}, "dielectric_response": {"method": "Perturbation theory in r²SCAN+rVV10 by our DFT code, on one shifted k-point, with the ions' part from the harmonic modes at Γ. One soft mode can dominate that part in a cell.", "known_error": "These weren't checked against measurements, and defect levels in a quenched cell's gap can inflate them. In 99 chalcogenide cells the electronic constant was a median 6% above that of a method in VASP, and the static one 9%. In this cell, the program warned that the k-points may be too few for this response.", "electronic_dielectric_constant": 8.77, "static_dielectric_constant": 12.9, "mean_born_charges_e": {"Se": -1.41, "Si": 2.22, "Te": -0.28}}, "run_times": ["r²SCAN+rVV10 relaxation, perturbation theory with a field and Allen–Feldman sums in our DFT code (100 atoms): 2,362 s on 16 vCPUs (AMD EPYC)."]}